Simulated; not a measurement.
{"material": "amorphous SiO₂/largely crystalline HfO₂ with an oxide layer of 75% Lu and 25% Pm", "family": "dipole layers between amorphous silica and largely crystalline hafnia", "design": {"dopant": "Pm", "codopant": "Lu", "share": 75}, "added_cations_1e14_per_cm2": {"Lu": 5.44, "Pm": 1.81}, "method": "Learned potentials made this structure. NEP89 quenched the two films, and PET-MAD relaxed them, and then, with every mass set to 25 u, melted the middle of the stack at 5000 K, held it at 3200 K for 4.5 ps, cooled it to 1400 K in 9 ps and then to 100 K, and relaxed it. r²SCAN in our DFT code at 500 eV (PAW, Γ point, dipole correction) then relaxed it for up to 12 steps, towards 0.12 eV/Å. Atoms tagged 0 stayed where the potentials put them, and those tagged 2 moved as one body. The undoped stacks' and crystalline oxides' values were calculated beforehand in our DFT code, with the same PAW files. A threshold shift is the vacuum step of a blank, which is the same stack with a layer of HfO₂, less this stack's. The learned potential is poor for open 4f shells, so it melted La in place of Pm, and only the DFT relaxation tells the two apart. There Pm is trivalent, with its 4f electrons held in the core, so their levels are left out of the gap.", "check_against_measurements": "This method missed its check: for six elements, differences between mean shifts were 0.32 V off, where 0.25 was allowed and predicting no change gives 0.44. That supports a large change's direction, and not its size. The other quantities are unchecked. No measured shift was compared for Lu. No measured shift was compared for Pm.", "limits": "There is no silicon channel, gate metal or fixed charge, and the layer was put at the interface by hand. The potentials have no explicit long-range electrostatics. PET-MAD's energies favour large dipoles more than r²SCAN's do, so it probably exaggerates differences between layers. The slab's free faces can set its gap. The melt's height is fixed by an assumed volume for each oxide, which the added thickness mostly repeats.", "note": "This is one small glass. Its step scatters from glass to glass by 0.6 to 1.2 V, depending on the layer, so only the mean of many is a prediction. A state's shares are as our DFT code divides it among the atoms, and another division would give other shares.", "caution": "Some of these results are doubtful; see the notes after them.", "zero_of_the_shifts": "The blank only adds HfO₂ to HfO₂, which should shift nothing, yet its vacuum step lies 0.26 ± 0.05 V from that of the stack with no layer, for an unknown cause. So the zero of these shifts is unsure by about that much, and those from the blank were mostly more negative than the measured ones.", "threshold_shift_of_all_cells_V": {"mean": -0.288, "standard_error": 0.068, "cells": 128, "mean_from_the_stack_with_no_layer": -0.024}, "r2SCAN": {"vacuum_step_hafnia_less_silica_eV": -1.183, "slab_gap_eV": 4.033, "highest_filled_state_shares": {"Si": 0.0, "O": 0.94, "Hf": 0.05, "Lu": 0.01, "Pm": 0.0}, "lowest_empty_state_shares": {"Si": 0.0, "O": 0.43, "Hf": 0.53, "Lu": 0.03, "Pm": 0.01}, "threshold_shift_V": -0.21, "largest_force_left_eV_per_angstrom": 0.115, "dopants": {"Lu": {"effective_coordination_number": 5.37, "oxygen_bond_angstrom": 2.213, "share_of_its_oxygens_on_Si": 0.35, "share_of_its_oxygens_on_Hf": 0.81}, "Pm": {"effective_coordination_number": 3.76, "oxygen_bond_angstrom": 2.293, "share_of_its_oxygens_on_Si": 0.25, "share_of_its_oxygens_on_Hf": 0.75}}, "Si_O_Si_bridges": 41, "oxygens_on_one_Si": 14, "O_O_bonds": 0}, "structure_from_the_learned_potentials": {"cell_angstrom": [10.5, 10.5, 29.0], "elements": "Si O O O O O O O O O Si Si O Si O O O O O Si O O Si Si Si O O Si O O O O O Si Si Si Si O O O Si O Si O O Si O Si O O O O O O O Si Si O O Si O Si Si O O Si O O O O O Si Hf Hf O Hf Hf O O O Hf O Hf O O O O O O O O O O O Hf Hf O O O O O O O O O O O Hf O O O Hf O Hf Hf O Hf O O Hf O Hf Hf O O Hf O O Hf O O Hf Hf O Hf O O O Hf O Hf O O Hf O O Lu O Lu Lu O Pm O Lu O O Pm O O Lu O O Lu O", "tags": "01001000000011111010000110011010001111010101011010101011001001100001111011121212221222222221112211222112122112121211121212221112211121211112122111111111111111111111", "positions_angstrom": [[1.001, 0.464, 6.219], [2.674, 8.087, 11.473], [0.733, 9.462, 5.592], [10.414, 1.648, 5.878], [5.183, 7.943, 12.041], [9.079, 9.995, 8.556], [3.467, 5.588, 7.431], [7.79, 6.24, 5.231], [2.524, 7.428, 5.606], [0.857, 7.606, 7.544], [3.625, 1.691, 6.683], [9.263, 5.832, 5.814], [7.868, 2.318, 10.18], [3.149, 5.833, 14.843], [4.729, 1.045, 12.869], [0.741, 0.168, 17.205], [0.124, 7.75, 12.102], [1.061, 4.887, 7.781], [1.284, 10.129, 12.193], [0.24, 6.236, 8.174], [2.949, 3.075, 7.169], [9.174, 3.035, 7.911], [0.988, 7.881, 5.942], [7.495, 3.511, 11.244], [2.773, 4.397, 11.213], [4.939, 6.402, 5.283], [7.831, 2.153, 5.853], [10.404, 0.626, 11.984], [0.066, 6.26, 9.751], [4.55, 7.909, 7.363], [4.785, 1.703, 10.223], [6.599, 3.22, 7.911], [0.977, 0.293, 7.825], [2.572, 4.368, 8.044], [4.776, 2.203, 11.777], [0.082, 10.334, 9.113], [1.184, 8.694, 11.35], [7.225, 9.052, 10.434], [10.41, 6.859, 5.221], [4.299, 4.717, 14.9], [3.802, 6.824, 6.398], [9.272, 6.162, 13.667], [9.294, 2.764, 6.287], [7.78, 4.64, 9.993], [5.089, 1.95, 6.015], [5.691, 8.492, 10.602], [2.745, 4.117, 9.63], [7.906, 3.385, 8.888], [6.034, 3.269, 11.883], [3.947, 0.714, 7.916], [7.696, 8.643, 15.285], [9.305, 6.053, 7.438], [0.812, 9.066, 9.827], [6.349, 5.993, 7.393], [3.4, 3.108, 11.993], [0.153, 9.141, 16.869], [7.565, 9.588, 8.887], [6.233, 4.165, 5.456], [1.35, 4.573, 12.004], [6.339, 5.727, 5.786], [6.504, 0.295, 8.661], [4.961, 0.488, 9.17], [3.768, 7.122, 12.15], [2.498, 0.951, 5.771], [7.126, 8.416, 7.868], [6.422, 2.822, 6.324], [9.533, 4.225, 5.561], [8.496, 3.996, 12.419], [5.606, 7.17, 9.664], [3.744, 5.676, 11.454], [4.668, 9.62, 10.022], [5.906, 7.376, 8.098], [10.227, 2.137, 17.028], [8.968, 8.558, 19.616], [1.05, 7.992, 17.61], [8.869, 7.143, 23.35], [5.243, 2.491, 19.537], [1.865, 8.397, 21.766], [3.426, 6.967, 13.713], [1.868, 0.422, 21.96], [3.618, 9.809, 22.249], [5.368, 8.397, 21.768], [1.223, 3.241, 13.886], [0.121, 5.993, 23.774], [3.618, 3.186, 23.721], [8.868, 5.67, 21.964], [0.118, 8.433, 23.722], [5.366, 3.146, 21.764], [7.114, 3.185, 23.72], [7.117, 8.435, 23.725], [3.619, 0.746, 23.774], [10.176, 7.003, 19.858], [7.123, 1.905, 19.943], [0.281, 1.717, 19.135], [3.618, 4.558, 22.249], [0.118, 9.808, 22.252], [3.82, 4.36, 20.093], [4.516, 9.405, 15.399], [0.118, 3.185, 23.719], [7.117, 0.746, 23.779], [1.868, 3.148, 21.764], [3.124, 9.635, 17.801], [4.27, 7.614, 19.095], [3.619, 5.995, 23.777], [3.444, 9.895, 20.221], [8.867, 8.397, 21.768], [5.37, 0.422, 21.96], [4.18, 8.195, 16.95], [5.349, 0.755, 18.519], [5.367, 5.672, 21.961], [1.893, 5.674, 18.804], [7.117, 9.808, 22.254], [9.233, 10.28, 12.657], [1.869, 7.142, 23.348], [5.315, 9.461, 19.419], [2.25, 1.92, 14.771], [8.493, 4.453, 14.458], [8.867, 0.421, 21.965], [5.472, 3.76, 17.996], [5.368, 1.893, 23.348], [8.929, 3.324, 18.119], [8.868, 1.893, 23.349], [5.367, 7.143, 23.35], [7.116, 5.996, 23.774], [0.343, 9.616, 20.003], [1.962, 0.296, 19.025], [7.134, 4.649, 20.137], [0.118, 0.746, 23.775], [1.869, 1.895, 23.348], [10.459, 4.153, 20.174], [1.2, 3.634, 17.442], [1.844, 3.728, 19.375], [7.116, 4.559, 22.249], [1.7, 5.118, 14.75], [0.119, 4.558, 22.249], [7.206, 9.571, 20.153], [7.594, 7.113, 18.941], [9.144, 8.928, 17.58], [5.817, 4.5, 16.128], [1.871, 5.673, 21.958], [8.976, 2.42, 19.87], [3.614, 8.436, 23.72], [8.867, 3.147, 21.766], [7.602, 7.31, 16.795], [5.658, 6.355, 17.145], [6.092, 8.885, 17.55], [9.289, 8.457, 13.813], [0.204, 8.882, 15.278], [8.946, 5.417, 19.133], [10.044, 5.718, 11.661], [10.102, 3.387, 15.151], [6.727, 0.193, 16.159], [8.683, 1.066, 16.528], [0.968, 5.818, 16.879], [6.996, 3.233, 15.154], [10.399, 0.879, 10.349], [3.075, 10.464, 14.041], [0.261, 2.031, 12.666], [7.27, 5.752, 15.413], [5.422, 5.763, 19.305], [9.303, 6.08, 17.056], [3.008, 6.672, 16.221], [1.76, 7.593, 19.658], [3.036, 1.995, 19.234]]}, "structure_after_r2SCAN": {"cell_angstrom": [10.5, 10.5, 29.0], "elements": "Si O O O O O O O O O Si Si O Si O O O O O Si O O Si Si Si O O Si O O O O O Si Si Si Si O O O Si O Si O O Si O Si O O O O O O O Si Si O O Si O Si Si O O Si O O O O O Si Hf Hf O Hf Hf O O O Hf O Hf O O O O O O O O O O O Hf Hf O O O O O O O O O O O Hf O O O Hf O Hf Hf O Hf O O Hf O Hf Hf O O Hf O O Hf O O Hf Hf O Hf O O O Hf O Hf O O Hf O O Lu O Lu Lu O Pm O Lu O O Pm O O Lu O O Lu O", "tags": "01001000000011111010000110011010001111010101011010101011001001100001111011121212221222222221112211222112122112121211121212221112211121211112122111111111111111111111", "positions_angstrom": [[1.001, 0.464, 6.219], [2.746, 7.998, 11.106], [0.733, 9.462, 5.592], [10.414, 1.648, 5.878], [5.212, 7.992, 12.026], [9.079, 9.995, 8.556], [3.467, 5.588, 7.431], [7.79, 6.24, 5.231], [2.524, 7.428, 5.606], [0.857, 7.606, 7.544], [3.625, 1.691, 6.683], [9.263, 5.832, 5.814], [7.934, 2.337, 10.191], [3.193, 6.089, 14.695], [4.744, 1.051, 12.812], [0.885, 0.44, 17.058], [0.303, 7.788, 12.11], [1.061, 4.887, 7.781], [1.501, 10.143, 12.08], [0.24, 6.236, 8.174], [2.949, 3.075, 7.169], [9.174, 3.035, 7.911], [0.988, 7.881, 5.942], [7.554, 3.547, 11.24], [2.868, 4.431, 11.199], [4.939, 6.402, 5.283], [7.831, 2.153, 5.853], [10.626, 0.683, 11.907], [0.068, 6.291, 9.742], [4.55, 7.909, 7.363], [4.826, 1.762, 10.187], [6.599, 3.22, 7.911], [0.977, 0.293, 7.825], [2.572, 4.368, 8.044], [4.836, 2.23, 11.75], [0.077, 10.358, 9.096], [1.303, 8.701, 11.251], [7.248, 9.067, 10.433], [10.41, 6.859, 5.221], [4.414, 5.053, 14.681], [3.802, 6.824, 6.398], [9.299, 6.306, 13.599], [9.294, 2.764, 6.287], [7.748, 4.653, 9.962], [5.089, 1.95, 6.015], [5.709, 8.535, 10.588], [2.79, 4.14, 9.623], [7.906, 3.385, 8.888], [6.11, 3.263, 11.897], [3.947, 0.714, 7.916], [7.812, 8.901, 15.164], [9.305, 6.053, 7.438], [0.751, 9.069, 9.794], [6.349, 5.993, 7.393], [3.469, 3.139, 11.98], [0.311, 9.414, 16.722], [7.565, 9.588, 8.887], [6.233, 4.165, 5.456], [1.451, 4.646, 11.983], [6.339, 5.727, 5.786], [6.504, 0.295, 8.661], [4.97, 0.517, 9.166], [3.794, 7.178, 12.013], [2.498, 0.951, 5.771], [7.126, 8.416, 7.868], [6.422, 2.822, 6.324], [9.533, 4.225, 5.561], [8.581, 4.065, 12.385], [5.613, 7.2, 9.666], [3.882, 5.667, 11.469], [4.683, 9.664, 10.03], [5.906, 7.376, 8.098], [10.349, 2.38, 16.908], [9.146, 8.858, 19.453], [1.205, 8.263, 17.448], [9.06, 7.487, 23.177], [5.406, 2.787, 19.366], [2.057, 8.741, 21.592], [3.273, 7.22, 13.532], [2.06, 0.766, 21.787], [3.809, 10.153, 22.076], [5.559, 8.741, 21.594], [1.373, 3.367, 13.851], [0.312, 6.337, 23.6], [3.809, 3.53, 23.548], [9.06, 6.014, 21.791], [0.31, 8.777, 23.549], [5.558, 3.49, 21.591], [7.305, 3.529, 23.547], [7.309, 8.779, 23.552], [3.811, 1.09, 23.601], [10.354, 7.308, 19.69], [7.272, 2.208, 19.804], [0.407, 1.982, 19.01], [3.81, 4.902, 22.076], [0.31, 10.152, 22.079], [4.01, 4.678, 19.937], [4.613, 9.658, 15.286], [0.31, 3.528, 23.545], [7.308, 1.09, 23.606], [2.06, 3.492, 21.591], [3.253, 9.89, 17.684], [4.435, 7.922, 18.978], [3.81, 6.339, 23.603], [3.659, 10.279, 20.055], [9.059, 8.741, 21.594], [5.561, 0.766, 21.787], [4.304, 8.445, 16.825], [5.551, 1.06, 18.29], [5.558, 6.016, 21.788], [2.099, 5.98, 18.648], [7.309, 10.152, 22.081], [9.419, 10.36, 12.531], [2.061, 7.486, 23.174], [5.498, 9.776, 19.253], [2.411, 2.1, 14.786], [8.577, 4.603, 14.418], [9.058, 0.765, 21.792], [5.626, 4.073, 17.853], [5.56, 2.237, 23.175], [9.085, 3.632, 17.975], [9.059, 2.237, 23.176], [5.559, 7.487, 23.177], [7.308, 6.34, 23.601], [0.52, 9.919, 19.838], [2.127, 0.607, 18.877], [7.322, 4.958, 19.973], [0.31, 1.089, 23.602], [2.061, 2.238, 23.174], [10.65, 4.481, 20.006], [1.324, 3.92, 17.318], [2.025, 4.048, 19.221], [7.308, 4.903, 22.076], [1.788, 5.286, 14.684], [0.31, 4.902, 22.075], [7.395, 9.898, 19.974], [7.744, 7.408, 18.793], [9.306, 9.205, 17.419], [5.877, 4.777, 15.978], [2.062, 6.016, 21.784], [9.121, 2.726, 19.721], [3.806, 8.78, 23.546], [9.059, 3.491, 21.592], [7.72, 7.571, 16.67], [5.743, 6.656, 16.99], [6.235, 9.154, 17.402], [9.422, 8.602, 13.731], [0.374, 9.162, 15.124], [9.12, 5.711, 18.981], [10.135, 5.778, 11.663], [10.209, 3.526, 15.033], [6.835, 0.416, 16.075], [8.773, 1.351, 16.468], [1.103, 6.074, 16.756], [7.023, 3.447, 15.052], [10.538, 0.964, 10.286], [3.103, 10.64, 14.004], [0.536, 2.041, 12.64], [7.395, 5.945, 15.359], [5.594, 6.064, 19.16], [9.449, 6.367, 16.9], [3.115, 6.949, 16.059], [1.944, 7.907, 19.494], [3.204, 2.312, 19.045]]}, "notes_on_the_results": {"known_limit": "Where our DFT code holds a lanthanide's 4f shell in the core, it uses pslibrary's PAW files with an added f projector. That projector was set by agreement with VASP, so a repeat in VASP isn't wholly independent. "}, "run_times": ["melt and quench of 2 cells with the learned potential PET-MAD, 64 runs (164 atoms): 2,552 to 5,030 s each on 4 vCPUs (AMD EPYC, Intel Xeon).", "r²SCAN relaxation in our DFT code, 128 runs (164 atoms): 147 to 1,136 s each on 16 vCPUs (AMD EPYC, Intel Xeon).", "HSE06 single point in our DFT code, 4 runs (164 atoms): 464 to 1,301 s each on 16 vCPUs (AMD EPYC, Intel Xeon)."]}